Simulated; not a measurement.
{"property": "capture of carriers at a defect's level", "host": "β-Ga₂O₃", "formula": "Ga2O3", "space_group": "C2/m", "defect": "F on a site of O next to Li on a site of Ga", "symbol": "F_O–Li_Ga", "level": "(+2/+1)", "lies_on": "site 1 of Ga's 2 kinds (4 O at a mean 1.84 Å in the crystal) and site 2 of O's 3 kinds (4 Ga at a mean 2.01 Å in the crystal)", "method": "Every value is calculated by DFT, and not measured, in our plane-wave PAW DFT code. Each is under its method's name: the screened hybrid HSE06; DD-r²SCAN, which is r²SCAN with a share of 1/ε∞ = 0.265 of unscreened exact exchange; the middle-range hybrid HISS; or plain r²SCAN, whose gap is too narrow. The cell has 170 sites, on r²SCAN's lattice, with one mean-value k-point and smooth cutoffs centred on 510 eV (HSE06 and HISS) and 570 eV (DD-r²SCAN and r²SCAN). Each charge's start came from a search of many sites, shapes and spins in r²SCAN and HSE06, on an earlier build. HSE06 relaxed those starts. To find two states that a downhill path joins, one charge's structure is then given the other charge and relaxed. Each method relaxed both states at those spins, and followed each along the line through the minima, with closed shells kept unpolarised. Lower electronic states were searched for at both minima's structures, and not at the other points. The points take a looser SCF tolerance than the default, which moved a test's energy by under 0.2 meV. Where the carrier leaves its orbital on the defect, the difference of the two curves is extended as a straight line. Levels have Kumagai and Oba's correction (Phys. Rev. B 89, 195205), and count from that method's own band edges. The ions beyond the cell are added, as a second vibration that a point charge displaces, to the relaxation energies, Huang–Rhys factors, light, barriers and cross-sections. Cross-sections follow Alkauskas, Yan and Van de Walle (Phys. Rev. B 90, 075202), on each method's anharmonic curves. All take HSE06's electron–phonon coupling with the bands within 26 meV of the edge, uncorrected for the cell's charge, and a point charge's Sommerfeld factor at HSE06's harmonic mean mass. That analysis is by our own code. There is no spin–orbit coupling, dispersion term, vibrational entropy or narrowing of the gap by vibrations.", "lab_check": {"result": "This kind missed most of the marks that were set before it was compared with measurements. Only its levels passed. The figures are HSE06's, mostly for Si, Ge and GaN, and no gate oxide or silicon nitride was checked.", "levels": "Passed in HSE06 and DD-r²SCAN, and missed in the other two. 55 of 57 were found, and missed by 0.13 eV on average (10% of the gap), and by up to 0.67. DD-r²SCAN's missed by 0.13, HISS's by 0.18 and r²SCAN's by 0.28. Differences within a host missed by 0.14 eV, which is 90% of their mean size, though those over 0.2 eV had the right sign in 93% of pairs. The only three in oxides (Ga₂O₃ and ZnO) were all about 0.4 eV too shallow (34 to 71% of their depth). HSE06's gaps of GaN and AlN are 8% too narrow, and the other hybrids' 5 to 16% too wide. Oxides' gaps may be further off.", "relaxation_energies": "Missed. 20 were too large by 0.17 eV on average (53% of the measured mean), as an offset and not a factor, and the other hybrids' were larger still. In GaN about 0.07 eV of that comes from how the measured ones are defined. Changes within a host were good to 28%, and those over 0.1 eV had the right sign in 96% of pairs. Ten phonon energies were 37% too low, largely as they leave out the ions beyond the cell.", "light": "Missed. All 16 energies were too low, by 0.45 eV on average (17%; DD-r²SCAN's missed by 12% and HISS's by 11%) and by up to 1.3 in ZnO, though changes over 0.2 eV within a host all had the right sign. Ten widths in GaN were within 11% on average, but their order was unreliable.", "cross_sections": "Missed badly. 30 of 44 got a value. The 16 that release under three times their relaxation energy were off by a median factor of 10, and by up to 10⁵. The other 14 were off by a median factor of about 6,000, and by up to 10¹⁰ or more, nearly all too low, as were all 7 at attractive centres.", "barriers": "Missed. The cross-sections' own had a value for only 11, which missed by 0.02 eV on average, or as much as their size. Of the 16 classical barriers on the curves, 8 were under 0.1 eV, and the rest were 0.12 to 2.3 eV. So a high barrier or a small cross-section here doesn't show that the real capture is slow."}, "known_error": "A random sample, of 69 levels of 25 defects, was repeated in HSE06 in a cell about twice as large, at one k-point. In gaps over 2 eV the levels moved by 0.3% of the gap on average, the relaxation energies by 1.5% of their mean and the barriers by 5% of theirs. In narrower gaps those were 1.3%, 7% and 27%, the last mostly in a few cases. Cross-sections typically moved under twofold, but at worst by over 10⁵ (in Ge). By the later, fuller set of those repeats, about one in nine distances between the minima, and one in seven Huang–Rhys factors, moved by 10% or more. Searching 26 crossings in all coordinates changed their barriers by about 20% of their mean, and lowered 5 by over 0.1 eV. In a small cell, VASP's HSE06 repeated 172 sums of the two relaxation energies to 0.3% of their mean in the wider gaps, and to 0.5% in the narrower. In one more it ended in another electronic state, and was 55% higher. A barrier that rests on an extended curve is rough. Searching 61 defects again, with three times the random moves, found a lower state at 7 of their 183 stable charges (4%).", "definitions": "Q is the mass-weighted distance along the straight line from the higher charge's minimum (x = 0) to the lower's (x = 1). A charge's relaxation energy is its energy at the other's structure above its own minimum. Its phonon energy is from the cell's curvature along Q about that minimum, and its Huang–Rhys factor counts the phonons in its relaxation. A barrier on the curves is the least classical energy at which the two states meet, with the carrier at its band's edge. Tunnelling or a crossing off the line can make a real activation energy far lower, and a repulsive centre's field adds to it. Marcus's is (released − λ)²/4λ, for the mean relaxation energy λ, where the two are within twofold. A capture is inverted if it releases more than the final charge's relaxation energy. Light's energies are vertical ones, between the level and that band's edge. They're given where they lie in the gap and both charges keep the carrier on the defect, and don't show that it glows. A width is at half height, for a Gaussian. It takes one vibration along the line for all those in the cell, and so is narrower than they would give wherever soft and stiff ones both take part. A cross-section is for direct capture by many phonons alone, into one final structure, and is the coefficient over √(3kT/m), with the density-of-states mass. It leaves out capture through excited or hydrogen-like states, other vibrations, Auger capture and light, so a real one can be far larger. The carrier is taken to be in its band, though many oxides trap holes by themselves. A host's atom between the sites, with an empty site beside it, has sometimes just swung aside by about 1 Å, with its bonds whole. A small v is a vacancy.", "notes_with_values_in_HSE06_unless_they_name_another_method": ["In this host HSE06 traps a hole with no defect, about 0.24 eV from its band's edge. So a defect binds one only by as much as its level is deeper than that.", "Some of these results are doubtful; see the notes after them."], "band_gap_eV": {"HSE06": 4.21, "DD-r²SCAN": 5.54, "HISS": 5.39, "r²SCAN": 3.02}, "level_above_valence_band_eV": {"HSE06": 0.8, "DD-r²SCAN": 1.62, "HISS": 1.46, "r²SCAN": -0.04}, "distance_between_the_minima_u½Å": {"HSE06": 2.34, "DD-r²SCAN": 2.39, "HISS": 2.46, "r²SCAN": 1.92}, "longest_move_of_an_atom_Å": {"HSE06": 0.17, "DD-r²SCAN": 0.17, "HISS": 0.18, "r²SCAN": 0.13}, "part_of_each_relaxation_energy_from_ions_beyond_the_cell_eV": 0.3, "states": [{"charge": 2, "net_spin_μB": 3, "structure_in_HSE06": "One F lies on a 4-fold site of O, with 1 Li at 1.79 Å, 3 Ga at 2.10 to 2.17 Å and 3 O at 2.57 to 2.61 Å. One Li lies on a 4-fold site of Ga, with 1 F at 1.79 Å and 3 O at 1.88 to 1.89 Å. Those two atoms are 1.79 Å apart.", "relaxation_is_a_rough_one_from_an_extended_curve_in": "r²SCAN", "relaxation_energy_eV": {"HSE06": 1.16, "DD-r²SCAN": 1.35, "HISS": 1.42, "r²SCAN": 0.67}, "phonon_energy_meV": {"HSE06": 37, "DD-r²SCAN": 38, "HISS": 38, "r²SCAN": 33}, "Huang_Rhys_factor": {"HSE06": 27.0, "DD-r²SCAN": 31.0, "HISS": 33.0, "r²SCAN": 15.0}}, {"charge": 1, "net_spin_μB": 2, "structure_in_HSE06": "One F lies on a 4-fold site of O, with 1 Li at 1.85 Å, 3 Ga at 2.09 to 2.18 Å and 3 O at 2.57 to 2.62 Å. One Li lies on a 4-fold site of Ga, with 3 O at 1.79 to 1.93 Å and 1 F at 1.85 Å. Those two atoms are 1.85 Å apart.", "relaxation_energy_eV": {"HSE06": 1.03, "DD-r²SCAN": 1.32, "HISS": 1.43, "r²SCAN": 0.7}, "phonon_energy_meV": {"HSE06": 40, "DD-r²SCAN": 42, "HISS": 43, "r²SCAN": 33}, "Huang_Rhys_factor": {"HSE06": 22.0, "DD-r²SCAN": 28.0, "HISS": 30.0, "r²SCAN": 16.0}}], "electron_capture": {"reaction": "F_O–Li_Ga(+2) + e⁻ → F_O–Li_Ga(+1)", "centre": "attractive", "energy_released_eV": {"HSE06": 3.41, "DD-r²SCAN": 3.92, "HISS": 3.93, "r²SCAN": 3.06}, "barrier_rests_on_an_extended_curve_in": "DD-r²SCAN, HISS and r²SCAN", "barrier_on_the_curves_eV": {"HSE06": "not found, as the level stops moving", "r²SCAN": "over 2.5"}, "Marcus's_barrier_eV": {"HSE06": 1.22, "DD-r²SCAN": 1.25, "HISS": 1.1, "r²SCAN": 2.08}, "emitted_light_eV": {"HSE06": 2.38, "DD-r²SCAN": 2.59, "HISS": 2.5, "r²SCAN": 2.37}, "its_width_at_0_K_eV": {"HSE06": 0.43, "DD-r²SCAN": 0.52, "HISS": 0.58, "r²SCAN": 0.43}, "absorbed_light_that_frees_the_carrier_eV": {"DD-r²SCAN": 5.27, "HISS": 5.35}, "doubts_on_the_cross_section": "An attractive centre often captures much faster through its hydrogen-like states.", "direct_multiphonon_cross_section_at_300_K_cm²": {"DD-r²SCAN": "under 1e-24", "HISS": "under 1e-24", "r²SCAN": "under 1e-24"}, "in_HSE06": {"coupling_eV_per_u½Å": 0.0023, "coupling_taken_at": "F_O–Li_Ga(+1)", "Sommerfeld_factor_at_300_K": 15.0}}, "hole_capture": {"reaction": "F_O–Li_Ga(+1) + h⁺ → F_O–Li_Ga(+2)", "centre": "repulsive", "energy_released_eV": {"HSE06": 0.8, "DD-r²SCAN": 1.62, "HISS": 1.46, "r²SCAN": -0.04}, "barrier_rests_on_an_extended_curve_in": "DD-r²SCAN", "barrier_on_the_curves_eV": {"HSE06": 0.03, "DD-r²SCAN": 0.02, "HISS": 0.0}, "Marcus's_barrier_eV": {"HSE06": 0.02, "DD-r²SCAN": 0.02, "HISS": 0.0, "r²SCAN": 0.19}, "emitted_light_eV": {"DD-r²SCAN": 0.28}, "absorbed_light_that_frees_the_carrier_eV": {"HSE06": 1.83, "DD-r²SCAN": 2.95, "HISS": 2.89, "r²SCAN": 0.65}, "doubts_on_the_cross_section": "With the coupling at F_O–Li_Ga(+1) instead, HSE06 gives 1.5e-20 cm². A point charge overstates the repulsion of so heavy or weakly screened a carrier.", "direct_multiphonon_cross_section_at_300_K_cm²": {"HSE06": 1.1e-21, "DD-r²SCAN": 2.5e-21, "HISS": 3.5e-21, "r²SCAN": "under 1e-24"}, "its_range_among_the_hybrids_in_decades": 0.5, "in_HSE06": {"coupling_eV_per_u½Å": 0.0033, "coupling_taken_at": "F_O–Li_Ga(+2)", "Sommerfeld_factor_at_300_K": 1.4e-05, "coefficient_at_300_K_cm³_per_s": 6.4e-15, "cross_section_cm²": {"150 K": 3.2e-23, "450 K": 5.5e-21}, "its_activation_energy_near_300_K_eV": 0.11}}, "agreement_between_methods": {"the_level_lies": {"in the gap's lower half": "HSE06, DD-r²SCAN and HISS", "outside the gap": "r²SCAN"}, "the_lower_barrier_on_the_curves_is": {"the hole's": "DD-r²SCAN, HISS and r²SCAN"}, "the_electron's_capture_is": {"inverted": "HSE06, DD-r²SCAN, HISS and r²SCAN"}, "the_hole's_capture_is": {"not inverted": "HSE06 and r²SCAN", "inverted": "DD-r²SCAN and HISS"}, "range_of_λ_among_the_hybrids_as_percent_of_its_mean": 25}, "atoms_in_HSE06": {"orbital_that_takes_the_carrier": "By Löwdin's projections at x = 0.5 and one k-point, which can make like atoms differ, it has 73% on O1 (mostly p), and 3% on the half of the atoms that is furthest from the defect.", "bonds_and_near_distances_that_change_most_Å_from_+2_to_+1": ["Ga5–O1 2.025 → 1.858", "O1–Ga4 2.023 → 1.858", "Ga5–O8 1.995 → 2.136", "Ga4–O7 1.989 → 2.124", "O1–Li1 1.884 → 1.789", "O6–Ga6 2.147 → 2.053"], "columns": "atom | place at x = 0, in Å from the defect's middle | move to x = 1, in Å | moments at x = 0 and 1, in μB | Bader charges likewise", "nearest_atoms": ["F1 | -0.65 0.00 0.61 | 0.00 0.00 -0.01 | 0.00 0.00 | -0.83 -0.83", "Li1 | 0.65 0.00 -0.61 | -0.06 0.00 -0.16 | 0.02 0.01 | 0.89 0.89", "O1 | 0.35 -0.01 -2.47 | -0.11 0.00 -0.05 | 0.87 0.03 | -0.78 -1.37", "Ga1 | -2.63 0.00 -0.08 | 0.01 0.00 -0.01 | 0.00 0.00 | 2.06 2.06", "Ga2 | -0.83 -1.58 2.08 | 0.00 0.00 -0.01 | 0.00 0.00 | 2.06 2.06", "Ga3 | -0.84 1.59 2.08 | 0.00 -0.01 -0.01 | 0.00 0.00 | 2.06 2.06", "Ga4 | 0.60 1.57 -3.71 | -0.03 -0.10 0.11 | 0.01 0.00 | 2.05 2.04", "Ga5 | 0.60 -1.58 -3.72 | -0.03 0.10 0.12 | 0.01 0.00 | 2.05 2.04", "O4 | 2.46 -1.51 -3.21 | 0.03 -0.03 -0.04 | 0.05 0.02 | -1.32 -1.33", "O5 | 2.46 1.50 -3.21 | 0.03 0.03 -0.04 | 0.04 0.01 | -1.32 -1.33", "O6 | -1.28 1.48 -4.27 | -0.03 0.04 -0.05 | 0.01 0.00 | -1.34 -1.34", "O7 | 0.76 3.03 -5.04 | 0.00 0.00 0.02 | 0.00 0.00 | -1.34 -1.34", "O8 | 0.75 -3.05 -5.06 | -0.01 0.00 0.02 | 0.00 0.00 | -1.34 -1.34", "Ga6 | -1.13 3.05 -5.73 | 0.01 -0.02 0.02 | 0.00 0.00 | 2.05 2.05"]}, "curves_in_HSE06": {"columns": "x | Q in u½Å | the cell's energy in eV above its own minimum, of F_O–Li_Ga(+2) | of F_O–Li_Ga(+1). Brackets mark a point that the curve leaves out, as one charge's electrons are changing their state there or before it, and a dash one that wasn't obtained.", "points": ["-1.74 | -4.08 | 2.595 | –", "-1.27 | -2.98 | 1.396 | (2.703)", "-0.83 | -1.93 | 0.595 | (1.739)", "-0.39 | -0.92 | 0.137 | 1.118", "0.00 | 0.00 | 0.000 | 0.738", "0.25 | 0.58 | 0.056 | 0.487", "0.50 | 1.17 | 0.224 | 0.240", "0.75 | 1.75 | 0.502 | 0.064", "1.00 | 2.34 | 0.864 | 0.000", "1.37 | 3.22 | (1.321) | 0.160", "1.72 | 4.02 | – | 0.618", "2.06 | 4.82 | – | 1.417", "2.41 | 5.64 | – | 2.619"]}, "host_crystal": {"primitive_cell_Å": ["0.0000 3.0398 0.0000", "-1.3888 0.0000 5.6410", "6.1283 -1.5199 0.0022"], "supercell_matrix": [[-2, -2, -1], [-4, 1, 0], [1, -1, -2]], "nearest_image_Å": 12.6, "means_over_directions_in_r²SCAN": {"optical_permittivity": 3.78, "static_permittivity": 11.0, "mean_longitudinal_optical_phonon_meV": 80}, "masses_of_one_band_and_valley_in_HSE06": {"electron": {"density_of_states": 0.27, "harmonic_mean": 0.27}, "hole": {"density_of_states": 3.7, "harmonic_mean": 3.6}}}, "notes_on_the_results": {"notes_with_values_in_HSE06_unless_they_name_another_method": ["In the search for starts F_O–Li_Ga(+2) had another spin within 0.1 eV, so its spin is undecided.", "This F_O–Li_Ga(+1) lies 0.49 eV above the lowest that was found at that charge, which lies on site 1 of Ga's 2 kinds (4 O at a mean 1.84 Å in the crystal) and site 1 of O's 3 kinds (3 Ga at a mean 1.91 Å in the crystal). The level between the two charges' lowest states, which needs a change of site, is at 0.31 eV from the valence band's edge.", "In HSE06 the level stops moving along the line before it reaches the conduction band. An excited state, which an extended curve may follow, or other motions could still take it there, so this doesn't show that electrons are captured slowly.", "In HSE06 the carrier moves to other atoms on the way to the conduction band, and the curves follow it. Its first orbital might still reach the band.", "In r²SCAN the level lies outside the gap, so one of the two charges would give up its carrier to a band.", "In r²SCAN the carrier moves to other atoms on the way to the conduction band, and the curves follow it. Its first orbital might give a lower barrier."]}, "run_times": ["HSE06 relaxation and search for lower electronic states in our DFT code, 4 runs (170 atoms): 28 to 51 s each on one H100.", "HSE06 in our DFT code: both charges' relaxations, the points of both curves, and the searches for lower electronic states (170 atoms): 259 s on one H100.", "HSE06 relaxation of the perfect supercell, and band edges in the primitive cell, in our DFT code (170 atoms): 19 s on one H200.", "HSE06 electron–phonon couplings with the band edges in our DFT code (170 atoms): 209 s on one H100.", "DD-r²SCAN in our DFT code: both charges' relaxations, the points of both curves, and the searches for lower electronic states (170 atoms): 348 s on one H100.", "DD-r²SCAN relaxation of the perfect supercell, and band edges in the primitive cell, in our DFT code (170 atoms): 23 s on one H200.", "HISS in our DFT code: both charges' relaxations, the points of both curves, and the searches for lower electronic states (170 atoms): 433 s on one H100.", "HISS relaxation of the perfect supercell, and band edges in the primitive cell, in our DFT code (170 atoms): 51 s on one H200.", "r²SCAN in our DFT code: both charges' relaxations, the points of both curves, and the searches for lower electronic states (170 atoms): 1,296 s on 32 vCPUs (Intel Xeon 6975P-C).", "r²SCAN relaxation of the perfect supercell, and band edges in the primitive cell, in our DFT code (170 atoms): 30 s on 32 vCPUs (AMD EPYC)."]}